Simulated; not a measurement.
{"formula": "V2PtN", "space_group": "P6_3/mmc", "property": "electric field gradients and quadrupole couplings", "method": {"name": "r²SCAN", "program": "dft", "known_error": "In our tests on 74 crystals, none a known magnet or with a U, 83 quadrupole couplings lay typically 10% from the measured ones, but small ones can be far off, and in four salts with nearly degenerate d orbitals Fe's Mössbauer splittings were mostly 1.6 to 3 times too large."}, "notes": ["The gradients are for atoms at rest. Vzz is the tensor's principal value of largest size. A coupling is the size of eQVzz/h, for the isotope's tabulated quadrupole moment Q (Stone, IAEA, INDC(NDS)-0833, 2021).", "Spin–orbit coupling is left out, which can move the gradients at and beside Pt. In our tests it moved some heavy elements' by next to nothing, and Bi's in Bi₂Se₃ by over half.", "The gradients are those of the magnetic state, whose order, uneven filling of the orbitals or slight distortion can give a site a gradient or an asymmetry that the structure's symmetry forbids. Where it makes a site's atoms differ, the largest is given. An NQR line leaves out the hyperfine field of that order, which would split it."], "caution": "Some of these results are doubtful; see the notes after them.", "values": {"sites": {"V": {"Vzz_1e21_V_per_m2": -0.53, "asymmetry": 0.0, "Vzz_axis": "along c", "isotope": "51V", "quadrupole_coupling_size_MHz": 0.671, "highest_NQR_line_MHz": 0.144}, "Pt": {"Vzz_1e21_V_per_m2": null}, "N": {"Vzz_1e21_V_per_m2": 0.06, "asymmetry": 0.0, "isotope": "14N", "quadrupole_coupling_size_MHz": 0.029, "highest_NQR_line_MHz": 0.022}}}, "structure": {"cell": {"a": 2.883, "c": 12.875}, "sites": [["V", "4f", "1/3", "2/3", 0.583], ["Pt", "2c", "1/3", "2/3", 0.25], ["N", "2a", 0, 0, 0]], "relaxed_in": "r²SCAN", "starting_structure": "a calculated one, made by putting other elements into a structure from the Materials Project or the Crystallography Open Database and relaxing it with the learned potential PET-OMat"}, "ground_state": {"method": "r²SCAN", "program": "dft", "energy_above_hull_meV_per_atom": 71, "magnetic_order": "antiferromagnetic", "kind_of_order_is_decided_in_this_method": false}, "notes_on_the_results": {"notes": ["In 10²¹ V/m², Vzz comes out as −1.84 (asymmetry 0.00) at Pt. That isn't given as a value, since it's what is left of large parts that cancel, on which our codes have disagreed.", "By Löwdin's projections, V's d orbitals hold 3.86 electrons, and dxy + dx²−y² − (dxz + dyz)/2 − dz² is +0.02, with z along the axis of Vzz. These counts move charge from anions to cations, so they compare only between sites with like neighbours, and to about 0.03 electron. A positive imbalance makes Vzz more positive, but uneven p orbitals, which aren't counted, often outweigh it.", "At N, a coarser mesh of k-points may change the gradient by up to a quarter, or by 0.04 × 10²¹ V/m² where it is small.", "The remaining notes are on the crystal's structure and ground state.", "The magnetic order is undecided, since the lowest states are too close to rank with confidence. DFT often gives a metal weak moments that the real one lacks, so this one's may not be real."]}, "run_times": {"this_property": ["r²SCAN single point with electric field gradients, 2 runs (8 atoms, spin-polarised): 42 s (2,420 k-points) and 76 s (5,488 k-points) on 16 vCPUs (AMD EPYC).", "r²SCAN single point (8 atoms, 1,156 k-points, spin-polarised): 98 s on 4 vCPUs (AMD EPYC).", "Together these used 38 vCPU-minutes."]}}